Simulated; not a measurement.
{"formula": "Ti3Au2Al3", "space_group": "Pmmm", "property": "Mössbauer parameters", "of": {"nucleus": "197Au"}, "method": {"name": "r²SCAN", "program": "dft", "known_error": "Those of linear gold(I) were 11 to 38% too small, and those of square-planar gold(III) up to 1.9 mm/s off, most of all where the measured one is near zero. These runs use the DFT code's usual PAW data, as the ground state did."}, "notes": ["The hyperfine field rests on the calculated magnetic order, leaves out its orbital and dipolar parts, which can be as large, and isn't given as a value. It has hardly been tested at this nucleus, and may be several times off.", "Spin–orbit coupling is left out, which can move the gradients at and beside Au. In our tests it moved some heavy elements' by next to nothing, and Bi's in Bi₂Se₃ by over half.", "The gradients are those of the magnetic state, whose order, uneven filling of the orbitals or slight distortion can give a site a gradient or an asymmetry that the structure's symmetry forbids.", "The line was fitted to shifts from −1.47 to +2.45 mm/s, so one outside that range may be further off.", "The remaining notes are on the crystal's structure and ground state.", "r²SCAN can give a metal moments that are too large, or that the real one lacks, and can choose the wrong order."], "structure": {"cell": {"a": 4.053, "b": 4.117, "c": 7.7}, "sites": [["Ti", "1a", 0, 0, 0], ["Ti", "2s", 0.5, 0, 0.2531], ["Au", "2r", 0, 0.5, 0.2522], ["Al", "1c", 0, 0, 0.5], ["Al", "1f", 0.5, 0.5, 0], ["Al", "1h", 0.5, 0.5, 0.5]], "relaxed_in": "r²SCAN", "starting_structure": "a calculated one from the Alexandria database"}, "values": {"sites": {"Au": {"isomer_shift_mm_per_s": null, "quadrupole_splitting_mm_per_s": 2.04, "Vzz_1e21_V_per_m2": 18.6, "asymmetry": 0.43, "Vzz_axis": "along c", "contact_hyperfine_field_T": null}}}, "ground_state": {"method": "r²SCAN", "program": "dft", "energy_above_hull_meV_per_atom": 12, "magnetic_order": "antiferromagnetic"}, "notes_on_the_results": {"notes": ["The parameters are for atoms at rest. Velocities are for the γ ray of 77.3 keV. The splitting has the sign of eQVzz, for the ground level's tabulated quadrupole moment Q of +547 mb (Stone, IAEA, INDC(NDS)-0833, 2021).", "At Au the isomer shift comes out as +4.57 mm/s.", "At Au the calculation gives a contact hyperfine field of zero.", "By Löwdin's projections in the DFT code, Au's d orbitals hold 9.51 electrons, and dxy + dx²−y² − (dxz + dyz)/2 − dz² is −0.03, with z along the axis of Vzz. These counts move charge from anions to cations, so they compare only between sites with like neighbours, and to about 0.03 electron. A positive imbalance makes Vzz more positive, but uneven p orbitals, which aren't counted, often outweigh it.", "The isomer shift is against a source in Pt, from the density at the nucleus by a straight line that is fitted to the measured shifts of 12 sites. It misses those by nearly a fifth of their range, so the shift isn't given as a value."]}, "run_times": {"this_property": ["r²SCAN single point with electric field gradients (16 atoms, 792 k-points, spin-polarised): 3.1 min on 16 vCPUs (Intel Xeon).", "r²SCAN single point with electric field gradients on a coarser k-mesh as a check (16 atoms, 336 k-points, spin-polarised): 3.0 min on 4 vCPUs (Intel Xeon).", "r²SCAN single point (16 atoms, 336 k-points, spin-polarised): 55 s on 16 vCPUs (AMD EPYC).", "Together these used 76 vCPU-minutes."]}}